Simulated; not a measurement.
{"formula": "Ce2H2IBr3", "space_group": "P3m1", "property": "Bader charges", "method": {"name": "r²SCAN+rVV10, with Bader's analysis of the density", "program": "our DFT code", "known_error": "In our tests on over 100 crystals, our DFT code's and VASP's mean charges of an element differed by 0.01 e in the median, and by about 0.3 e at most, in perchlorates, where our DFT code's match a calculation with all the electrons."}, "notes": ["Sites are numbered by element in the order of the structure's list, and are given only where an element's atoms differ by 0.05 e or more.", "A Bader charge is not an oxidation state: in a salt it's usually smaller, and in an alloy it also counts how the atoms share the space.", "Our own script averages the atoms' charges, and gives any maximum of the density on a bond between two like atoms of a non-metal or metalloid to those atoms.", "The values leave out spin–orbit coupling.", "The remaining notes are on the crystal's structure and ground state.", "r²SCAN leaves the 4f electron of trivalent Ce at the Fermi level, which can make an insulator a metal. A partly filled 4f shell has several states in r²SCAN, and a calculation can end in one that is up to 0.1 eV per atom above the lowest.", "Beside the open 4f shell of trivalent Ce, Eu or Yb, the gap in r²SCAN+rVV10 usually opens at the 4f levels, and was 4 to 8 times too narrow in our tests on five oxides.", "r²SCAN+rVV10 can choose the wrong magnetic order, or give one to a crystal that really has none."], "caution": "The crystal's structure or ground state is in some doubt; see the notes after the results.", "values": {"mean_charges_e": {"Ce": 1.86, "H": -0.6, "I": -0.57, "Br": -0.65}, "charges_of_unlike_sites_e": {"Ce1": 1.83, "Ce2": 1.9}, "mean_basin_volumes_Å3": {"Ce": 19.6, "H": 8.3, "I": 42.4, "Br": 35.7}}, "structure": {"cell": {"a": 4.068, "c": 14.344}, "sites": [["Ce", "1a", 0, 0, 0], ["Ce", "1a", 0, 0, 0.4831], ["H", "1b", "1/3", "2/3", 0.4832], ["H", "1c", "2/3", "1/3", 0.9974], ["I", "1b", "1/3", "2/3", 0.8461], ["Br", "1b", "1/3", "2/3", 0.1338], ["Br", "1c", "2/3", "1/3", 0.3486], ["Br", "1c", "2/3", "1/3", 0.6178]], "relaxed_in": "r²SCAN+rVV10", "starting_structure": "a calculated one from the Open Quantum Materials Database"}, "ground_state": {"method": "r²SCAN+rVV10", "program": "our DFT code", "energy_above_hull_meV_per_atom": 1, "magnetic_order": "antiferromagnetic", "kind_of_order_is_decided_in_this_method": false}, "notes_on_the_results": {"notes": ["The remaining notes are on the crystal's structure and ground state.", "The magnetic order is undecided, since the states that were compared may fill their orbitals differently."]}, "run_times": {"this_property": ["Our DFT code, r²SCAN+rVV10 single point with Bader charges (32 atoms, 48 k-points, spin-polarised): 24 min on 16 vCPUs (Intel Xeon)."]}}